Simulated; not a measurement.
{"formula": "Dy3FeGaS7", "space_group": "P6_3", "property": "band gap and magnetic moments under pressure", "method": {"name": "r²SCAN, from cells of slightly less and more volume with the shape and atoms relaxed, at 0 K", "program": "our DFT code", "known_error": "In our tests of r²SCAN on nine mostly stiff crystals without moments, the gap's dE/d ln V was on average 1.0 eV from the measured one and its dE/dP 7 meV per GPa, though a soft crystal's error per GPa can be many times that, and those tests say nothing of a magnet's slopes; none of those tests used our PAW files with 4f in the core."}, "notes": ["With 4f held in the core, the band edges are those of the other electrons, and the real crystal may have a 4f level between them.", "The remaining notes are on the crystal's structure and ground state.", "Dy is calculated as trivalent, with its 4f electrons held in the core, so their moment and levels are left out. Its PAW file is pslibrary's, regenerated with an added f projector that was set by agreement with VASP.", "r²SCAN can choose the wrong magnetic order, or give one to a crystal that really has none."], "caution": "Some of these results are doubtful; see the notes after them.", "structure": {"cell": {"a": 9.6, "c": 6.138}, "sites": [["Dy", "6c", 0.1547, 0.3774, 0], ["Fe", "2a", 0, 0, 0.1722], ["Ga", "2b", "1/3", "2/3", 0.5747], ["S", "2b", "1/3", "2/3", 0.2091], ["S", "6c", 0.0887, 0.5684, 0.7328], ["S", "6c", 0.1031, 0.2383, 0.4124]], "relaxed_in": "r²SCAN", "starting_structure": "a measured one from the Crystallography Open Database"}, "values": {"gap_slope_with_pressure_meV_per_GPa": -17.4, "gap_slope_with_log_volume_eV": 1.18, "least_direct_gap_slope_with_log_volume_eV": 0.38, "log_moment_slope_with_log_volume": 0.16, "hydrostatic_bulk_modulus_GPa": 67.6}, "ground_state": {"method": "r²SCAN", "program": "our DFT code", "energy_above_hull_meV_per_atom": 15, "band_gap_eV": 0.7, "magnetic_order_without_4f_moments": "antiferromagnetic", "kind_of_order_is_decided_in_this_method": false}, "notes_on_the_results": {"notes": ["With 2% less and more volume (steps of 0.02 in ln V), and the shape and atoms relaxed, in the same magnetic order, the pressure changes by +1.42 and −1.29 GPa, which is a bulk modulus of 67.6 GPa. Each 1% of volume changes a by 0.34% and c by 0.32%.", "The r²SCAN gap changes by −24 meV when squeezed and by +23 meV when stretched, so dE/d ln V is 1.18 eV and dE/dP is −17.4 meV per GPa.", "The least direct gap changes by −8 meV when squeezed and by +7 meV when stretched, so its dE/d ln V is 0.38 eV and its dE/dP is −5.6 meV per GPa.", "The integral of the spin density's size, which is 0.31 μB per atom, changes by −0.32% when squeezed and by +0.30% when stretched, so d ln m/d ln V is 0.16.", "A slope of under 1 eV in the volume is within the method's error, so even its sign is unsure.", "The remaining notes are on the crystal's structure and ground state.", "The magnetic order is undecided, since the states that were compared may fill their orbitals differently.", "A distortion to a lower symmetry strains the crystal by up to 0.5% and shifts atoms by up to 0.04 Å, which is averaged out in the structure that is given.", "Without a U, the gap in r²SCAN of a compound with moments on an open d shell can be several times too narrow."]}, "run_times": {"this_property": ["Our DFT code, r²SCAN relaxation in a fixed cell, 9 runs (24 atoms, 80 k-points, spin-polarised): from 2.1 min (1 step) to 6.8 min (5 steps) on 16 vCPUs (AMD EPYC), summing to 42 min.", "Our DFT code, r²SCAN single point with band energies, 3 runs (24 atoms, 80 k-points, bands at 101 k-points, spin-polarised): 2.4 to 3.0 min each on 16 vCPUs (AMD EPYC), summing to 8.1 min.", "Together these used 13 vCPU-hours."]}}